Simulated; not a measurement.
{"material": "amorphous Fe₅₈Cr₃₂B₁₀", "nominal_atomic_percent": {"B": 10.0, "Cr": 32.0, "Fe": 58.0}, "how_its_cells_were_made": "The learned potential PET-OMat-S 1.0 cooled 4 melts of about 100 atoms (starting temperature 2300 to 2500 K) at 63 to 69 K/ps, with its pressure corrected to DFT's, to 45% of their starting temperature, and then to 300 K in a few ps. VASP, in r²SCAN at one k-point, with collinear spin from a ferromagnetic start, then relaxed each glass's atoms and volume at 0 K. So fast a quench leaves more disorder than a real glass has, and the composition may really crystallise or unmix.", "cell": "Number 1 of 4. One cell's values scatter about the glass's.", "atoms_in_the_cell": {"B": 10, "Cr": 32, "Fe": 58}, "structure": {"method": "A learned potential's quench, relaxed in r²SCAN by VASP.", "cubic_cell_side_angstrom": 10.546, "positions_angstrom": {"B": [[4.01, 0.91, 2.16], [8.63, 7.02, 6.24], [6.94, 0.45, 5.98], [0.1, 1.61, 3.26], [1.02, 5.46, 4.78], [9.53, 5.91, 2.17], [5.04, 4.58, 0.12], [6.46, 2.97, 3.05], [3.9, 2.39, 5.01], [4.25, 9.84, 8.77]], "Cr": [[6.75, 7.41, 7.48], [2.0, 4.41, 10.5], [6.06, 0.81, 9.76], [6.44, 5.32, 9.1], [6.07, 6.23, 0.94], [10.39, 1.93, 5.48], [0.14, 6.44, 6.55], [3.61, 4.88, 1.59], [8.39, 1.76, 2.72], [9.78, 8.75, 0.21], [7.55, 5.31, 2.66], [2.3, 5.79, 8.1], [8.24, 7.77, 2.22], [5.54, 8.14, 9.56], [10.34, 2.13, 7.86], [3.42, 6.62, 3.18], [1.52, 3.1, 1.86], [3.4, 10.1, 6.69], [10.36, 5.94, 0.21], [9.66, 3.65, 1.95], [4.25, 7.73, 7.27], [8.87, 6.13, 8.25], [2.34, 9.02, 2.61], [9.53, 4.3, 6.27], [3.77, 10.25, 0.31], [0.63, 7.45, 9.13], [10.06, 0.25, 9.43], [2.28, 1.46, 6.44], [1.43, 9.46, 0.44], [9.75, 8.55, 4.89], [5.66, 9.2, 5.22], [10.32, 1.18, 1.1]], "Fe": [[1.07, 5.5, 2.56], [8.16, 10.4, 0.98], [5.12, 1.37, 6.43], [3.68, 3.54, 6.73], [7.73, 2.46, 6.23], [4.07, 7.88, 1.11], [1.31, 7.47, 4.41], [2.95, 8.27, 9.22], [1.92, 10.31, 8.56], [4.89, 5.38, 7.3], [7.41, 7.34, 4.68], [7.37, 9.79, 3.35], [6.31, 9.0, 1.02], [8.79, 0.49, 4.91], [0.15, 3.76, 4.03], [6.38, 3.43, 1.03], [2.05, 6.88, 0.69], [5.14, 6.44, 5.2], [1.94, 2.99, 8.44], [9.43, 8.49, 7.83], [5.86, 9.85, 7.53], [3.69, 0.46, 4.33], [0.16, 4.71, 8.52], [4.0, 2.37, 0.57], [1.16, 10.3, 4.59], [1.6, 8.42, 6.79], [4.35, 2.72, 3.0], [6.08, 3.0, 7.95], [5.61, 3.65, 5.24], [3.41, 8.49, 4.85], [1.35, 3.99, 6.27], [8.03, 0.76, 7.8], [10.01, 10.03, 2.79], [7.98, 7.31, 10.07], [4.02, 6.18, 9.78], [7.25, 5.23, 6.14], [0.18, 7.71, 2.32], [6.17, 1.29, 4.27], [1.83, 1.51, 10.28], [4.1, 3.82, 9.12], [7.7, 9.49, 9.23], [9.56, 6.06, 4.23], [5.44, 4.93, 3.34], [8.13, 2.06, 10.25], [8.02, 3.69, 4.31], [6.06, 1.08, 1.74], [5.71, 7.56, 3.08], [4.85, 9.71, 2.76], [10.38, 3.16, 10.22], [0.01, 10.34, 6.78], [8.38, 3.66, 8.46], [3.94, 1.46, 8.61], [7.93, 9.26, 6.3], [2.75, 6.2, 5.83], [8.3, 4.81, 0.2], [1.99, 0.74, 2.27], [2.89, 4.37, 4.18], [1.92, 2.2, 4.17]]}}, "density": {"method": "The volume that VASP's r²SCAN gave after the learned potential's quench.", "known_error": "Against 31 measured amorphous metals it was 3% high on average, and its root-mean-square error in a change was 9%.", "g_per_cm3": 7.09}}